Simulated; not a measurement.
{"formula": "Tl2SrHgBr6", "space_group": "R3", "property": "Bader charges", "method": {"name": "r²SCAN+rVV10, with Bader's analysis of the density", "program": "our DFT code", "known_error": "In our tests on over 100 crystals, our DFT code's and VASP's mean charges of an element differed by 0.01 e in the median, and by about 0.3 e at most, in perchlorates, where our DFT code's match a calculation with all the electrons."}, "notes": ["A Bader charge is not an oxidation state: in a salt it's usually smaller, and in an alloy it also counts how the atoms share the space.", "Our own script averages the atoms' charges, and gives any maximum of the density on a bond between two like atoms of a non-metal or metalloid to those atoms.", "The values leave out spin–orbit coupling.", "The remaining notes are on the crystal's structure and ground state.", "Without spin–orbit coupling, the gap in r²SCAN+rVV10 of a halide of Tl or Pb is typically about 10% too narrow."], "values": {"mean_charges_e": {"Tl": 0.71, "Sr": 1.58, "Hg": 0.82, "Br": -0.64}, "mean_basin_volumes_Å3": {"Tl": 35.2, "Sr": 19.3, "Hg": 21.1, "Br": 39.6}}, "structure": {"cell": {"a": 7.984, "c": 18.935}, "sites": [["Tl", "3a", 0, 0, 0], ["Tl", "3a", 0, 0, 0.4971], ["Sr", "3a", 0, 0, 0.7252], ["Hg", "3a", 0, 0, 0.2254], ["Br", "9b", 0.072, 0.3328, 0.2957], ["Br", "9b", 0.0829, 0.7192, 0.7985]], "relaxed_in": "r²SCAN+rVV10", "starting_structure": "a calculated one from the Alexandria database"}, "ground_state": {"method": "r²SCAN+rVV10", "program": "our DFT code", "energy_above_hull_meV_per_atom": 80, "magnetic_order": "none"}, "run_times": {"this_property": ["Our DFT code, r²SCAN+rVV10 single point with Bader charges (10 atoms, 5×5×5 k-mesh): 36 s on 4 vCPUs (Intel Xeon)."]}}